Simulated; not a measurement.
{"formula": "La2Sc3In4", "space_group": "P2_1/c", "property": "electric field gradients and quadrupole couplings", "method": {"name": "r²SCAN", "program": "dft", "known_error": "In our tests on 74 crystals, 83 quadrupole couplings of various elements lay typically 10% from the measured ones, and within 25% four times in five, though small ones can be far off."}, "notes": ["The gradients are for atoms at rest. Vzz is the tensor's principal value of largest size. A coupling is the size of eQVzz/h, for the isotope's tabulated quadrupole moment Q (Stone, IAEA, INDC(NDS)-0833, 2021). A site's number counts its element's sites in the structure's order.", "Spin–orbit coupling is left out, which can move the gradients at and beside In. In our tests it moved some heavy elements' by next to nothing, and Bi's in Bi₂Se₃ by over half."], "caution": "Some of these results are doubtful; see the notes after them.", "structure": {"cell": {"a": 8.173, "b": 8.086, "c": 7.932, "beta": 108.8}, "sites": [["La", "4e", 0.3084, 0.1731, 0.4331], ["Sc", "2a", 0, 0, 0], ["Sc", "4e", 0.2487, 0.6686, 0.2523], ["In", "4e", 0.0007, 0.1274, 0.632], ["In", "4e", 0.4165, 0.5426, 0.6365]], "relaxed_in": "r²SCAN", "starting_structure": "a guess, made by putting other elements into another crystal's structure, and relaxing or resizing it with learned potentials"}, "values": {"sites": {"La": {"Vzz_1e21_V_per_m2": 6.19, "asymmetry": 0.17, "isotope": "139La", "quadrupole_coupling_size_MHz": 30.8, "highest_NQR_line_MHz": 6.59}, "Sc1": {"Vzz_1e21_V_per_m2": -0.73, "asymmetry": 0.46, "isotope": "45Sc", "quadrupole_coupling_size_MHz": 3.89, "highest_NQR_line_MHz": 0.816}, "Sc2": {"Vzz_1e21_V_per_m2": 1.0, "asymmetry": 0.81, "isotope": "45Sc", "quadrupole_coupling_size_MHz": 5.34, "highest_NQR_line_MHz": 1.06}, "In1": {"Vzz_1e21_V_per_m2": 6.75, "asymmetry": 0.62, "Vzz_axis": "towards a neighbouring In", "isotope": "115In", "quadrupole_coupling_size_MHz": 126, "highest_NQR_line_MHz": 20.3}, "In2": {"Vzz_1e21_V_per_m2": 4.52, "asymmetry": 0.77, "Vzz_axis": "towards a neighbouring In", "isotope": "115In", "quadrupole_coupling_size_MHz": 84.3, "highest_NQR_line_MHz": 13.4}}}, "ground_state": {"method": "r²SCAN", "program": "dft", "energy_above_hull_meV_per_atom": 7, "magnetic_order": "none"}, "notes_on_the_results": {"notes": ["By Löwdin's projections, In1's p orbital along the axis of Vzz holds 0.79 electrons, and the two across it 0.97 each on average; In2's p orbital along the axis of Vzz holds 0.80 electrons, and the two across it 0.93 each on average. These counts move charge from anions to cations, so they compare only between sites with like neighbours, and to about 0.03 electron. In our tests an imbalance of under 0.2 electron followed the gradient poorly.", "At La, Sc1 and Sc2, a coarser mesh of k-points may change the gradient by up to a quarter, or by 0.04 × 10²¹ V/m² where it is small.", "Where the asymmetry is near 1, Vzz's sign and axis say little."]}, "run_times": {"this_property": ["r²SCAN single point with electric field gradients, 2 runs (18 atoms): 33 s (180 k-points) and 52 s (392 k-points) on 16 vCPUs (AMD EPYC).", "r²SCAN single point (18 atoms, 180 k-points): 48 s on 16 vCPUs (AMD EPYC).", "Together these used 35 vCPU-minutes."]}}